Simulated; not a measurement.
{"formula": "TiNiBi", "space_group": "Pmma", "property": "Bader charges", "method": {"name": "r²SCAN+rVV10, with Bader's analysis of the density", "program": "our DFT code", "known_error": "In our tests on over 100 crystals, our DFT code's and VASP's mean charges of an element differed by 0.01 e in the median, and by about 0.3 e at most, in perchlorates, where our DFT code's match a calculation with all the electrons."}, "notes": ["A Bader charge is not an oxidation state: in a salt it's usually smaller, and in an alloy it also counts how the atoms share the space.", "Our own script averages the atoms' charges, and gives any maximum of the density on a bond between two like atoms of a non-metal or metalloid to those atoms.", "Electrons between the atoms, as in an electride, count as an atom's unless the density has a maximum there.", "The values leave out spin–orbit coupling."], "values": {"mean_charges_e": {"Ti": 1.38, "Ni": -1.05, "Bi": -0.33}, "mean_basin_volumes_Å3": {"Ti": 10.9, "Ni": 15.1, "Bi": 33.9}}, "structure": {"cell": {"a": 3.868, "b": 3.11, "c": 9.953}, "sites": [["Ti", "2e", 0.25, 0, 0.1318], ["Ni", "2f", 0.25, 0.5, 0.9308], ["Bi", "2f", 0.25, 0.5, 0.665]], "relaxed_in": "r²SCAN+rVV10", "starting_structure": "a calculated one from the Alexandria database"}, "ground_state": {"method": "r²SCAN+rVV10", "program": "our DFT code", "energy_above_hull_meV_per_atom": 55, "magnetic_order": "none"}, "run_times": {"this_property": ["Our DFT code, r²SCAN+rVV10 single point with Bader charges (6 atoms, 728 k-points): 28 s on 4 vCPUs (AMD EPYC)."]}}